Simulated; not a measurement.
{"formula": "C16H14O5", "space_group": "P-1", "property": "refractive index and optical absorption", "method": {"name": "r²SCAN+rVV10 by independent particles, moved to HSE06's gap, without excitons, local fields, phonons or spin–orbit coupling", "program": "dft", "known_error": "In our tests on three crystals of molecules or rare-gas atoms the refractive index was 6 to 9% too high, partly because their relaxed cells are denser than the measured ones."}, "notes": ["Local fields, which are strong in a molecule or a molecular ion, would lower the index most along its bonds, and can halve the birefringence, though they hardly changed a carbonate's.", "The onsets rest on HSE06's gap, which is too narrow in such crystals, and leave out excitons, which lower a real edge and so take back much of that error, or reverse it. In our two tests, that gap lay 0.3 and 0.4 eV above the measured edge of absorption.", "Coordinates of k are in the reciprocal axes of the conventional cell."], "caution": "The crystal's structure or ground state is in some doubt; see the notes after the results.", "values": {"refractive_index_at_long_wavelengths": 2.01, "electronic_permittivity": 4.03, "refractive_index_at_589_nm": 2.32, "refractive_index_at_589_nm_by_polarisation": {"at 34° from c": 1.53, "at 49° from a": 2.16, "at 42° from b": 3.03}, "birefringence_at_long_wavelengths": 0.905, "birefringence_at_589_nm": 1.501, "abbe_number": null, "onset_of_direct_absorption_at_1_per_μm_eV": 2.61, "onset_above_band_gap_eV": 0.13, "onset_of_direct_absorption_at_10_per_μm_eV": 2.61, "direct_absorption_at_589_nm_per_μm": 0, "efficiency_of_an_ideal_solar_cell_0.5_μm_thick_by_direct_absorption_percent": 9.5}, "structure": {"cell": {"a": 5.252, "b": 11.132, "c": 11.495, "alpha": 72.7, "beta": 84.35, "gamma": 79}, "sites": [["C", "2i", 0.0165, 0.1209, 0.2278], ["C", "2i", 0.0425, 0.428, 0.7057], ["C", "2i", 0.0939, 0.3123, 0.4173], ["C", "2i", 0.1025, 0.2941, 0.7718], ["C", "2i", 0.1296, 0.2035, 0.1324], ["C", "2i", 0.1454, 0.6197, 0.5566], ["C", "2i", 0.1922, 0.6086, 0.8988], ["C", "2i", 0.1973, 0.502, 0.2686], ["C", "2i", 0.1931, 0.9941, 0.2609], ["C", "2i", 0.2134, 0.4916, 0.6172], ["C", "2i", 0.2648, 0.3732, 0.3293], ["C", "2i", 0.3018, 0.9327, 0.6087], ["C", "2i", 0.3226, 0.2127, 0.7589], ["C", "2i", 0.363, 0.0822, 0.8318], ["C", "2i", 0.3859, 0.1367, 0.0999], ["C", "2i", 0.4194, 0.0064, 0.1771], ["H", "2i", 0.0461, 0.7427, 0.1616], ["H", "2i", 0.1431, 0.2122, 0.4671], ["H", "2i", 0.183, 0.9334, 0.5358], ["H", "2i", 0.196, 0.6084, 0.804], ["H", "2i", 0.2049, 0.5116, 0.9583], ["H", "2i", 0.2271, 0.9548, 0.9585], ["H", "2i", 0.2763, 0.6692, 0.4882], ["H", "2i", 0.296, 0.0288, 0.6147], ["H", "2i", 0.3303, 0.5505, 0.2002], ["H", "2i", 0.3481, 0.6531, 0.9147], ["H", "2i", 0.4005, 0.4401, 0.5964], ["H", "2i", 0.4506, 0.321, 0.3079], ["H", "2i", 0.4805, 0.241, 0.6948], ["H", "2i", 0.5005, 0.889, 0.5926], ["O", "2i", 0.0552, 0.3238, 0.0689], ["O", "2i", 0.1502, 0.9008, 0.3446], ["O", "2i", 0.1743, 0.0465, 0.9147], ["O", "2i", 0.2201, 0.8508, 0.723], ["O", "2i", 0.4562, 0.8148, 0.9789]], "relaxed_in": "r²SCAN+rVV10", "starting_structure": "a measured one from the Crystallography Open Database"}, "ground_state": {"method": "r²SCAN+rVV10", "program": "dft", "energy_above_hull_meV_per_atom": 265, "magnetic_order": "none"}, "notes_on_the_results": {"notes": ["Every transition is moved up by 0.66 eV, which makes the least direct gap 2.61 eV, as in HSE06. The band gap in HSE06 is 2.48 eV, and without phonons nothing is absorbed between the two.", "The transition across r²SCAN+rVV10's least direct gap, at a point near k = (0.48, 0.54, 0.23), is allowed: its Kane energy 2|p|²/m is 1.14 eV, as a mean over polarisations. That is summed over the 2 transitions within about 0.03 eV of the lowest.", "Some polarisation reaches 1 per μm at 2.61 eV, and at 2.92 eV all of them do, a spread of 0.31 eV. The first polarisation lies at 48° from b and the last at 35° from c, 90° apart.", "Up to 10 eV, the mean ε₂, smoothed by 0.1 eV, has 6 peaks, of which the lowest in energy and the most prominent are 8.4 at 2.9 eV, 2.5 at 3.5 eV, 2.6 at 4.2 eV and 3.3 at 6.1 eV.", "The mean index rises by 0.7883 from 656 to 486 nm, for an Abbe number of 1.7, which doesn't count, since the crystal absorbs at or near those wavelengths.", "Sunlight (AM1.5G) offers 6.5 mA/cm² above the band gap of 2.48 eV, of which a film 500 nm thick on a mirror, with no reflection at its front, absorbs 4.7 by direct transitions. With only the radiative loss of a perfect absorber with that gap, a film's efficiency would be 9.5%.", "The remaining notes are on the crystal's structure and ground state.", "In our tests on crystals of molecules, so narrow a gap in r²SCAN+rVV10 was typically 25 to 40% narrower than HSE06's, which may itself be too narrow."]}, "run_times": {"this_property": ["HSE06 single point with band energies (70 atoms, 20 k-points, bands at 7 k-points): 73 s on 32 vCPUs (Intel Xeon).", "r²SCAN+rVV10 single point with independent-particle optics (70 atoms, 36 k-points, 18-point k-mesh for the optics, 267 bands, k·p interpolation between the k-points): 66 s on 16 vCPUs (Intel Xeon).", "r²SCAN+rVV10 single point with independent-particle optics (70 atoms, 36 k-points, 1 k-point for the optics, 89 empty bands): 48 s on 16 vCPUs (Intel Xeon).", "Together these used 69 vCPU-minutes."]}}